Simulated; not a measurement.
{"material": "amorphous Si₅₁Ge₂₅Sr₂₄ oxide", "nominal_atomic_percent": {"Ge": 9.06, "O": 63.77, "Si": 18.48, "Sr": 8.7}, "how_its_cells_were_made": "The learned potential PET-MAD-S 1.6 cooled 6 melts of about 99 atoms (starting temperature 3700 to 4200 K) at 82 to 92 K/ps, with its pressure corrected to DFT's, to 45% of their starting temperature, and then to 300 K in a few ps. VASP, in r²SCAN+rVV10 without spin, then relaxed each glass's atoms and volume at 0 K. Springs kept the hot anions from pairing. So fast a quench leaves more disorder than a real glass has, and the composition may really crystallise or unmix.", "cell": "Number 4 of 6. One cell's values scatter about the glass's.", "atoms_in_the_cell": {"Ge": 9, "O": 65, "Si": 19, "Sr": 9}, "structure": {"method": "A learned potential's quench, last relaxed in r²SCAN+rVV10 by our DFT code.", "cubic_cell_side_angstrom": 11.458, "positions_angstrom": {"Ge": [[2.09, 10.98, 3.5], [2.5, 7.48, 8.78], [10.13, 4.36, 0.02], [2.54, 6.89, 5.46], [8.34, 1.8, 3.03], [6.15, 0.49, 5.61], [8.94, 10.35, 9.96], [10.98, 8.36, 8.33], [7.49, 2.32, 7.64]], "O": [[1.78, 10.5, 5.14], [9.92, 6.1, 5.96], [5.52, 10.3, 9.42], [6.63, 2.22, 3.5], [2.94, 5.48, 4.63], [6.07, 4.51, 4.86], [0.02, 0.35, 6.56], [6.46, 0.98, 8.46], [1.78, 7.52, 2.7], [4.62, 7.82, 2.51], [0.23, 5.03, 0.03], [7.82, 3.82, 6.66], [5.92, 11.07, 4.18], [7.11, 9.42, 2.32], [9.18, 0.58, 10.38], [9.8, 9.99, 2.17], [8.98, 7.74, 1.43], [8.64, 8.2, 5.04], [2.58, 5.96, 9.72], [5.17, 5.22, 9.97], [0.55, 11.32, 2.67], [7.33, 6.45, 6.36], [4.16, 3.21, 3.6], [11.33, 1.04, 9.12], [3.25, 0.8, 3.35], [7.97, 0.97, 1.62], [5.15, 2.04, 5.68], [1.99, 1.87, 10.8], [10.78, 10.07, 4.59], [9.28, 7.95, 7.7], [7.64, 1.24, 6.13], [2.06, 11.33, 8.4], [10.15, 3.15, 10.2], [5.37, 8.71, 0.06], [9.7, 0.81, 3.76], [2.28, 2.75, 1.87], [1.4, 2.34, 7.47], [6.69, 3.35, 8.92], [9.05, 3.25, 3.86], [0.15, 9.23, 6.93], [4.41, 1.8, 0.44], [9.18, 2.03, 8.08], [8.2, 9.74, 11.4], [0.76, 7.05, 5.49], [5.43, 4.94, 7.29], [3.42, 8.24, 4.7], [3.44, 10.41, 10.93], [3.1, 4.16, 11.44], [0.61, 4.6, 6.65], [3.97, 8.23, 9.33], [1.18, 8.5, 9.28], [6.58, 6.61, 1.11], [5.92, 10.56, 6.78], [1.65, 2.65, 4.44], [10.45, 9.52, 9.64], [3.92, 3.34, 8.66], [3.04, 9.83, 2.61], [8.47, 5.52, 2.58], [2.92, 6.9, 7.19], [0.04, 6.64, 8.08], [3.99, 6.49, 0.47], [9.79, 3.48, 1.5], [10.96, 5.1, 3.32], [7.97, 10.22, 8.53], [8.77, 5.51, 11.39]], "Si": [[4.49, 9.4, 10.32], [5.2, 7.43, 1.03], [10.5, 10.97, 3.25], [6.73, 4.94, 6.3], [5.3, 4.15, 8.73], [8.44, 9.31, 1.49], [9.9, 1.71, 9.48], [11.44, 6.04, 6.56], [2.78, 2.36, 3.37], [5.57, 3.03, 4.39], [3.77, 5.45, 10.72], [8.17, 6.33, 1.2], [9.63, 4.38, 2.86], [3.01, 2.53, 0.4], [6.51, 10.84, 8.27], [8.79, 7.26, 6.32], [0.31, 10.37, 5.86], [3.13, 8.26, 3.07], [0.96, 0.88, 7.87]], "Sr": [[1.15, 10.77, 10.61], [10.58, 7.55, 3.63], [1.2, 3.87, 9.42], [10.91, 2.72, 5.61], [3.0, 3.72, 6.3], [1.67, 5.19, 2.19], [6.31, 8.71, 4.49], [4.02, 1.02, 9.46], [5.66, 0.13, 1.8]]}}, "density": {"method": "The volume that VASP's r²SCAN+rVV10 gave after the learned potential's quench.", "known_error": "It was 4% from the measured density (root mean square) in 45 oxide glasses and dense films.", "g_per_cm3": 3.33}, "thermal_conductivity": {"method": "Calculated by the harmonic theory of Allen and Feldman, in r²SCAN+rVV10 without spin, by our plane-wave PAW DFT code. That relaxed the cell's atoms again at its volume, to 0.003 eV/Å, and found its force constants by perturbation theory, at 500 eV and Γ. They were interpolated to 4×4×4 wavevectors, with the long-ranged forces of the Born charges. A mode's diffusivity sums its couplings to the others by the heat flux, and we gave that sum's delta function a Gaussian's standard deviation of 1.2 meV, which is four spacings of the lower half of the modes. The modes have Bose–Einstein statistics, and the structure is frozen at every temperature. Anharmonicity, the long free paths of sound waves, any electrons' heat and a film's interfaces are left out.", "known_error": "It usually reads low, and it failed its check on films. For about 55 bulk oxide glasses at room temperature, it gave a median 0.8 of the measured value, and 0.65 to 1.1 for eight in ten. About a quarter of those were measured as diffusivities, which we multiplied by our own heat capacities. For 19 oxide and nitride films the median was 0.8 too, but that range was 0.5 to 1.6, and it predicted the changes between one laboratory's films no better than assuming none. In–Zn and In–Ga–Zn oxides read 0.45 to 0.75, and no oxide of Hf or Zr could be checked. Other temperatures are nearly unchecked, and the cold values can be much lower still, as Si₃N₄'s was at 100 K.", "at_300_k_w_per_m_k": 0.608, "along_x_y_and_z_at_300_k_w_per_m_k": [0.544, 0.68, 0.599], "by_temperature_w_per_m_k": {"100 K": 0.361, "150 K": 0.464, "200 K": 0.529, "250 K": 0.574, "300 K": 0.608, "400 K": 0.654, "500 K": 0.684, "600 K": 0.703}}, "dielectric_response": {"method": "Perturbation theory in r²SCAN+rVV10 by our DFT code, on a shifted 2×2×2 mesh, with the ions' part from the harmonic modes at Γ. One soft mode can dominate that part in a cell.", "known_error": "These weren't themselves checked against measurements. In 356 oxide cells both constants were a median 2% above those of a method in VASP, whose static constant erred by about 25% against measured oxides. That one was 1.6 to 1.8 times too high for five of nine films with much La or Zr, and only 0.4 to 0.6 of the four highest measured constants, those of Nb₂O₅, SrTa₂O₆, LaLuO₃ and a bismuth borate.", "electronic_dielectric_constant": 2.56, "static_dielectric_constant": 6.48, "mean_born_charges_e": {"Ge": 3.24, "O": -1.71, "Si": 3.15, "Sr": 2.43}}, "run_times": ["r²SCAN+rVV10 relaxation, perturbation theory with a field and Allen–Feldman sums in our DFT code (102 atoms): 629 s on 16 vCPUs (AMD EPYC)."]}